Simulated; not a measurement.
{"formula": "Tl2AgI3", "space_group": "R-3", "property": "phonon spectrum", "method": {"name": "harmonic phonons by finite displacements in r²SCAN+rVV10", "program": "The DFT code for the forces and phonopy 4.13 for the interpolation, with our own scripts for the force constants and sums", "known_error": "In our tests of r²SCAN on insulators without moments, the highest optical frequency at Γ, without any longitudinal shift, was typically 1.3% from the measured one (91 crystals) and the entropy at 298 K 1.2% (62), with nine in ten within about 6 and 4%, but one soft polar mode was 30% too low."}, "notes": ["The force constants are from frozen waves at 4 distinct wavevectors, on a superlattice that is at least 17 Å across.", "The LO–TO splitting is from Born charges and ε∞ found by perturbation theory with r²SCAN.", "The optical frequencies at Γ are without the shift of the longitudinal modes.", "The sums over the modes are given whether or not the crystal survives to each temperature, and leave out anharmonicity and thermal expansion.", "An instability between the calculated wavevectors could be missed, as could a weak one to a uniform strain.", "The Debye temperature is that of a Debye spectrum with the same mean frequency, and can lie far from the usual one, which rests on the sound waves.", "The dispersion's lines are in the reciprocal axes of the conventional cell, and run from Γ up to the wave that doubles the primitive cell. A point with * is interpolated, which is least sure for the lowest branches, and can make a real mode imaginary. At ζ = 0 the longitudinal modes have their shift for that direction.", "Wavevectors q are in the reciprocal axes of the conventional cell.", "The vibrations are calculated without spin–orbit coupling, which can shift them with such heavy atoms.", "The remaining notes are on the crystal's structure and ground state.", "r²SCAN+rVV10 puts Cu's and Ag's filled d levels too high, so such a compound's gap is typically 1 to 2 eV too narrow, and can close.", "With spin–orbit coupling a gap in r²SCAN+rVV10 is usually too narrow, so it needn't be nearer the real one than the gap without."], "caution": "The crystal's structure or ground state is in some doubt; see the notes after the results.", "values": {"has_imaginary_modes": false, "highest_frequency_cm-1": 134, "optical_frequencies_at_gamma_cm-1": [27, 27, 28, 28, 29, 31, 31, 31, 31, 31, 35, 35, 36, 37, 38, 38, 41, 42, 43, 43, 45, 45, 46, 50, 55, 55, 56, 56, 61, 62, 65, 65, 65, 66, 66, 68, 68, 75, 75, 75, 81, 81, 81, 98, 98, 99, 99, 103, 107, 130, 131], "highest_longitudinal_frequency_at_gamma_cm-1": 134, "frequencies_at_zone_boundary_cm-1": {"q = (1/2, 0, 1/2)": [19, 20, 22, 23, 26, 27, 28, 29, 29, 30, 32, 32, 33, 33, 35, 36, 36, 38, 39, 39, 40, 41, 42, 46, 46, 48, 51, 54, 56, 57, 59, 62, 63, 64, 64, 67, 68, 71, 72, 72, 74, 78, 78, 80, 81, 83, 96, 99, 99, 103, 106, 106, 130, 131], "q = (0, 1/2, 1)": [19, 23, 24, 24, 25, 26, 27, 27, 29, 30, 30, 31, 33, 34, 35, 36, 36, 37, 39, 40, 40, 44, 44, 45, 46, 49, 49, 55, 57, 57, 60, 61, 61, 63, 65, 66, 67, 70, 71, 73, 76, 76, 77, 79, 83, 84, 96, 99, 99, 101, 105, 105, 131, 132], "q = (0, 0, 3/2)": [22, 22, 22, 22, 26, 26, 26, 27, 27, 28, 28, 29, 31, 32, 32, 37, 37, 37, 38, 40, 40, 42, 46, 46, 48, 52, 53, 53, 55, 59, 60, 60, 60, 60, 66, 67, 67, 69, 69, 71, 75, 78, 78, 79, 79, 85, 98, 98, 100, 100, 103, 105, 131, 133]}, "dispersion_cm-1": {"(ζ, 0, 0)": {"ζ = 0": [0, 0, 0, 27, 28, 28, 28, 29, 31, 31, 31, 31, 31, 35, 35, 36, 37, 38, 39, 41, 42, 43, 43, 45, 46, 47, 50, 55, 56, 56, 61, 62, 65, 65, 65, 65, 66, 68, 68, 75, 75, 75, 81, 81, 81, 85, 98, 99, 99, 103, 106, 107, 130, 131], "ζ = 3/4*": [18, 19, 23, 25, 26, 26, 27, 28, 29, 30, 31, 31, 32, 32, 34, 35, 36, 38, 38, 39, 40, 42, 43, 46, 46, 51, 52, 54, 55, 58, 60, 60, 62, 62, 65, 67, 68, 70, 70, 73, 75, 77, 78, 80, 81, 85, 97, 99, 99, 100, 104, 105, 131, 132], "ζ = 3/2": [19, 23, 24, 24, 25, 26, 27, 27, 29, 30, 30, 31, 33, 34, 35, 36, 36, 37, 39, 40, 40, 44, 44, 45, 46, 49, 49, 55, 57, 57, 60, 61, 61, 63, 65, 66, 67, 70, 71, 73, 76, 76, 77, 79, 83, 84, 96, 99, 99, 101, 105, 105, 131, 132]}, "(ζ, ζ, 0)": {"ζ = 0": [0, 0, 0, 27, 28, 28, 28, 29, 31, 31, 31, 31, 31, 35, 35, 36, 37, 38, 39, 41, 42, 43, 43, 45, 46, 47, 50, 55, 56, 56, 61, 62, 65, 65, 65, 65, 66, 68, 68, 75, 75, 75, 81, 81, 81, 85, 98, 99, 99, 103, 106, 107, 130, 131], "ζ = 1/3*": [19, 21, 23, 25, 25, 26, 27, 28, 29, 30, 31, 32, 32, 34, 35, 36, 36, 38, 39, 40, 41, 42, 44, 44, 47, 49, 50, 54, 57, 58, 60, 61, 62, 63, 66, 66, 68, 71, 72, 74, 74, 76, 78, 80, 81, 83, 96, 97, 101, 102, 105, 106, 130, 131], "ζ = 1/2": [19, 23, 24, 24, 25, 26, 27, 27, 29, 30, 30, 31, 33, 34, 35, 36, 36, 37, 39, 40, 40, 44, 44, 45, 46, 49, 49, 55, 57, 57, 60, 61, 61, 63, 65, 66, 67, 70, 71, 73, 76, 76, 77, 79, 83, 84, 96, 99, 99, 101, 105, 105, 131, 132]}, "(0, 0, ζ)": {"ζ = 0": [0, 0, 0, 27, 27, 28, 28, 29, 31, 31, 31, 31, 31, 35, 35, 36, 37, 38, 38, 41, 42, 43, 43, 45, 45, 50, 50, 55, 55, 56, 56, 62, 65, 65, 65, 66, 66, 68, 68, 75, 75, 75, 81, 81, 81, 89, 98, 98, 99, 99, 103, 107, 130, 134], "ζ = 3/4*": [12, 12, 26, 26, 26, 28, 28, 29, 29, 29, 30, 32, 32, 33, 33, 34, 36, 37, 37, 39, 40, 40, 46, 46, 46, 50, 53, 53, 54, 56, 56, 60, 63, 63, 66, 67, 67, 70, 70, 72, 75, 75, 78, 81, 81, 88, 98, 98, 99, 99, 103, 105, 131, 133], "ζ = 3/2": [22, 22, 22, 22, 26, 26, 26, 27, 27, 28, 28, 29, 31, 32, 32, 37, 37, 37, 38, 40, 40, 42, 46, 46, 48, 52, 53, 53, 55, 59, 60, 60, 60, 60, 66, 67, 67, 69, 69, 71, 75, 78, 78, 79, 79, 85, 98, 98, 100, 100, 103, 105, 131, 133]}}, "density_of_states": {"bin_width_cm-1": 10, "percent_of_modes": [0, 2, 15, 20, 10, 9, 13, 11, 4, 5, 6, 0, 0, 4]}, "mean_frequency_cm-1": 57, "mean_frequency_by_element_cm-1": {"Tl": 38, "Ag": 60, "I": 69}, "debye_temperature_of_the_mean_frequency_K": 110, "widest_gap_cm-1": 23, "branch_groups": [{"branches": 46, "range_cm-1": [0, 89], "kinetic_energy_percent": {"I": 47, "Tl": 39, "Ag": 14}}, {"branches": 6, "range_cm-1": [96, 107], "kinetic_energy_percent": {"I": 76, "Ag": 22}}, {"branches": 2, "range_cm-1": [130, 134], "kinetic_energy_percent": {"Ag": 52, "I": 48}}], "zero_point_energy_meV_per_atom": 10.6, "vibrational_free_energy_meV_per_atom": {"50 K": 7, "100 K": -7, "200 K": -52, "298 K": -109, "600 K": -328, "1000 K": -678}, "vibrational_entropy_J_per_K_mol_atoms": {"50 K": 18.7, "100 K": 33.8, "200 K": 50.4, "298 K": 60.3, "600 K": 77.7, "1000 K": 90.4}, "isochoric_heat_capacity_J_per_K_mol_atoms": {"50 K": 19.6, "100 K": 23.3, "200 K": 24.5, "298 K": 24.7, "600 K": 24.9, "1000 K": 24.9}, "isochoric_specific_heat_at_298_K_J_per_g_K": 0.165, "mean_on_site_force_constant_N_per_m": {"Tl": 21, "Ag": 31, "I": 40}, "rms_displacement_along_one_axis_at_298_K_Å": {"Tl": 0.192, "Ag": 0.208, "I": 0.159}, "rms_displacement_along_one_axis_at_0_K_Å": {"Tl": 0.05, "Ag": 0.059, "I": 0.049}, "rms_displacement_by_axis_at_298_K_Å": {"Tl": {"c": 0.18, "perpendicular to c": 0.197}, "Ag": {"c": 0.173, "perpendicular to c": 0.224}, "I": {"c": 0.152, "perpendicular to c": 0.162}}}, "structure": {"cell": {"a": 10.412, "c": 19.757}, "sites": [["Tl", "18f", 0.032, 0.4059, 0.076], ["Ag", "3a", 0, 0, 0], ["Ag", "6c", 0, 0, 0.1567], ["I", "3b", 0, 0, 0.5], ["I", "6c", 0, 0, 0.2973], ["I", "18f", 0.0032, 0.2478, 0.9104]], "relaxed_in": "r²SCAN+rVV10", "starting_structure": "a measured one from the Crystallography Open Database"}, "ground_state": {"method": "r²SCAN+rVV10", "program": "dft", "energy_above_hull_meV_per_atom": 0, "magnetic_order": "none"}, "notes_on_the_results": {"notes": ["The zone's boundary is listed only where a wave doubles the cell. The softest mode there has 70% of its kinetic energy on Tl and 27% on I. Tl moves furthest.", "The remaining notes are on the crystal's structure and ground state.", "The ground state's band edges weren't searched for again with spin–orbit coupling, so its gap with that may be too wide."]}, "run_times": {"this_property": ["r²SCAN+rVV10 single point (18 atoms, 32 k-points): 24 s on 4 vCPUs (AMD EPYC).", "r²SCAN+rVV10 single point, 86 runs: from 14 s (18 atoms, 32 k-points) to 50 s (36 atoms, 16 k-points) on 16 vCPUs (AMD EPYC), summing to 44 min.", "r²SCAN DFPT permittivity and Born charges with their ground state (18 atoms, 3×3×3 k-mesh, further k-points of its own for the field's response): 69 s on 16 vCPUs (AMD EPYC).", "phonopy, phonon spectrum and thermal properties from given force constants (18 atoms): 4 s on 4 vCPUs (Intel Xeon).", "phonopy, phonon density of states from given force constants (18 atoms): 1 s on 4 vCPUs (Intel Xeon).", "phonopy, phonon dispersion from given force constants (18 atoms): 1 s on 4 vCPUs (Intel Xeon).", "Together these used 12 vCPU-hours."]}}